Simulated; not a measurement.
{"formula": "Zn(N3)2", "space_group": "P2_1/c", "property": "point defect", "of": {"defect": "P on N's site", "site": ["N", "4e", 0.4065, 0.5677, 0.8233]}, "method": {"name": "HSE06 supercell at one k-point, with the atoms held where r²SCAN+rVV10 left them after a search in PBEsol, and corrected for its size", "program": "VASP 6.6.1, with our DFT code for the band gap and the permittivities, and pydefect 0.10.1 for the correction", "known_error": "This sort of defect wasn't checked systematically, but donors' levels deeper than 0.1 eV were 0.3 eV from measured ones on average, and anion vacancies' 0.5 eV; it binds localised holes less deeply than our study in r²SCAN, by up to 2 eV in the widest gaps."}, "notes": ["An electron that might trap itself beside it wasn't sought. Only the nearest neighbours are listed, so longer bonds may be left out.", "The remaining notes are on the crystal's structure and ground state.", "r²SCAN makes azides too stable beside N₂. So an azide can seem stable though the real one would release energy by giving off N₂.", "The gap in r²SCAN+rVV10 is typically 20 to 30% too narrow, by our tests."], "caution": "Some of these results are doubtful; see the notes after them.", "values": {"host_band_gap_eV": 4.91, "stable_charges": [1, 0, -1, -2], "transition_levels": [{"charges": "+1/0", "above_valence_band_eV": 0.86, "below_conduction_band_eV": 4.04}, {"charges": "0/-1", "above_valence_band_eV": 2.79, "below_conduction_band_eV": 2.12}, {"charges": "-1/-2", "above_valence_band_eV": 3.69, "below_conduction_band_eV": 1.21}]}, "structure": {"cell": {"a": 3.433, "b": 16.053, "c": 7.275, "beta": 111.31}, "sites": [["Zn", "4e", 0.0558, 0.0847, 0.1026], ["N", "4e", 0.1604, 0.5378, 0.6741], ["N", "4e", 0.1965, 0.74, 0.6392], ["N", "4e", 0.2962, 0.7016, 0.2324], ["N", "4e", 0.3633, 0.0961, 0.5355], ["N", "4e", 0.3938, 0.6386, 0.3318], ["N", "4e", 0.4065, 0.5677, 0.8233]], "relaxed_in": "r²SCAN+rVV10", "starting_structure": "a calculated one from the Materials Project"}, "ground_state": {"method": "r²SCAN+rVV10", "program": "our DFT code", "energy_above_hull_meV_per_atom": 405, "magnetic_order": "none"}, "notes_on_the_results": {"notes": ["Charges from +2 to −2 were calculated, in a supercell of 112 atoms whose images lie 9.1 Å apart. There, at one mean-value k-point, away from Γ, VASP relaxed 16 defect structures with PBEsol, and then, with r²SCAN+rVV10, the best at each charge that the defect held. A relaxation stops, often at its first step in the second functional, once it is predicted to gain under 4 meV more in the first or 8 meV in the second, and that gain is counted. One that runs out of steps may have up to 50 meV left. The size correction (after Kumagai and Oba) uses a static permittivity of 3.7 to 7.2 by axis. Of three sites it is on the one that is lowest at a charge of 0, by 0.18 and 0.51 eV in PBEsol. Its other charges were started only there, and on another site its levels may differ. Of the six sites that N has, only three were calculated.", "VASP then ran HSE06 on four of the defect's structures and on the perfect cell, with the atoms held. Those are the states that were stable in r²SCAN or might become so, and the hybrid hasn't tested any other charge. The valence-band top is the perfect cell's highest level, moved by r²SCAN's step from its k-point to the true top, and the gap of 4.9 eV is HSE06's by our DFT code.", "As the Fermi level rises through the gap, the defect's charge goes from +1 to 0, then −1, then −2. (+1/0) lies 0.86 eV above the valence-band top and 4.04 eV below the conduction-band bottom. (0/−1) lies 2.79 eV above the valence-band top and 2.12 eV below the conduction-band bottom. (−1/−2) lies 3.69 eV above the valence-band top and 1.21 eV below the conduction-band bottom.", "Counting from the valence-band top, the study from r²SCAN+rVV10's energies, in the same gap, has (+1/0) at 1.35 eV; (0/−1) at 2.67 eV; (−1/−2) at 3.66 eV. That study's energy at a charge of +1 isn't plain r²SCAN's, whose self-interaction tends to spread a carrier. The trapped hole's energy is taken from its orbital, as calculated in the same structure without that carrier.", "At a charge of 0, it has 2 N at 1.48 to 1.54 Å, where N had 2 N at 1.14 to 1.21 Å, and lies 0.6 Å off the site, and one N atom has moved 0.8 Å towards the defect's site. At a charge of −1, with one unpaired electron and 77% of the atoms' spin on three N, it has 3 N at 1.52 to 1.72 Å, where N had 2 N at 1.14 to 1.21 Å, and lies 0.8 Å off the site. At a charge of +1, with one unpaired electron and 66% of the atoms' spin on one N, it has 3 N at 1.52 to 1.69 Å, where N had 2 N at 1.14 to 1.21 Å, and lies 0.8 Å off the site, and 2 Zn atoms have moved 0.8 to 0.9 Å off their sites. At a charge of −2, it has 3 N at 1.52 to 1.70 Å, where N had 2 N at 1.14 to 1.21 Å, and lies 0.6 Å off the site, and one N atom has moved 0.8 Å towards the defect's site.", "At a charge of +1, HSE06 leaves a force of 1.6 eV/Å, net of any in the perfect cell, on an atom, so that state might gain up to some tenths of an eV by relaxing. With self-interaction taken out, the study in r²SCAN traps a hole 1.35 eV from the valence-band top, at a charge of +1. Methods can differ by half an eV or more on such a carrier, even on one structure.", "At a charge of −2 at least one starting structure didn't settle, or rearranged the whole cell, and is left out.", "In the study in r²SCAN, the last electron at a charge of −2 is bound hardly more deeply, if at all, than one that traps itself in the perfect crystal, which gains 1.44 eV with its self-interaction avoided. So it may belong or pass to the host, and that charge may not be stable. HSE06 often makes so wide a gap too narrow, by a few tenths of an eV or, in the widest, by over 2 eV, so levels may lie further from one edge or both than is given, and one just inside the true gap may be missed."]}, "run_times": {"this_property": ["Our DFT code, r²SCAN single point, 2 runs (28 atoms): 15 s (28 k-points) and 26 s (120 k-points) on 4 vCPUs (Intel Xeon).", "Our DFT code, r²SCAN single point with band energies, 2 runs (28 atoms): 10 s (48 k-points, bands at 4 k-points) and 17 s (28 k-points, bands at 75 k-points) on 16 vCPUs.", "Our DFT code, r²SCAN single point with band energies, 2 runs (28 atoms, 28 k-points): 17 s (bands at 36 k-points) and 17 s (bands at 10 k-points) on 4 vCPUs (Intel Xeon 6975P-C).", "Our DFT code, HSE06 single point with band energies (28 atoms, 18 k-points, bands at 5 k-points): 2.5 min on 16 vCPUs (AMD EPYC).", "Our DFT code, r²SCAN DFPT Γ-point phonons, permittivity and Born charges with their ground state (28 atoms, 28 k-points, further k-points of its own for the field's response): 2.4 min on 4 vCPUs (AMD EPYC 9R45).", "pydefect, finite-size charge corrections, 30 runs: 2 to 11 s each on 4 vCPUs, summing to 2.1 min.", "Its runs, timed or not, include those on the perfect crystal, and the semilocal search for the defect's structures."]}}